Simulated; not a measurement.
{"formula": "Fe3RhIr3", "space_group": "P6_3/m", "property": "relaxed structure and formation energy", "method": {"name": "r²SCAN", "program": "dft", "known_error": "On magnetic metals in our tests, it missed measured formation enthalpies by 0.08 eV per atom and volumes by 2% on average. Its competing phases and elements may have used any of our builds. Put on one zero, their energies agreed within 0.13 meV per atom in nine of ten, but about one magnetic run in fifty ended in another state."}, "notes": ["A learned potential took the relaxation's first steps, and DFT finished it. No distortion of lower symmetry was looked for, except any that an order of spins or orbitals brings, so the crystal may be unstable against one.", "The values with spin–orbit coupling rest on a further run, with no atom moved and the spins started along c. All the others leave it out.", "The hull is built from a list of measured and predicted phases of these elements, in the same method. Most of those were relaxed by a learned potential and then loosely by DFT, which in a few left the potential's cell as it was.", "In our tests the cohesive energies of 22 transition metals missed by 0.4 eV per atom on average, and a compound carries its elements' errors in proportion.", "The states at the Fermi level are averaged over about 0.1 eV.", "The formation energy is relative to ferromagnetic bcc Fe, fcc Rh and fcc Ir.", "Our list of phases has no other structure of this formula, so none was compared.", "r²SCAN puts the magnetic metals Cr, Fe and Co too low in energy beside many of their compounds, so one that has been made can seem unstable, most of all where that element is among its competing phases. In our tests, the formation energies of CoSb, Co₂P, Zr₂Co, HfCo₂, FeGe, FeSi and Cr₃Si lay about 0.1 to 0.2 eV per atom above measured ones, but those of Pt's alloys with Cr or Fe (CrPt₃, FePt, FePt₃ and Fe₃Pt) lay about as far below.", "A non-collinear magnetic order, of which none was calculated, may be lower.", "r²SCAN can give a metal moments that are too large, or that the real one lacks, and can choose the wrong order."], "caution": "Some of these results are doubtful; see the notes after them.", "values": {"formation_energy_eV_per_atom": -0.082, "energy_above_hull_meV_per_atom": 103, "cohesive_energy_eV_per_atom": 5.91, "band_gap_eV": 0.0, "states_at_fermi_level_per_eV_per_atom": 0.74, "unenhanced_sommerfeld_coefficient_mJ_per_K2_per_mol_of_atoms": 1.74, "density_g_per_cm3": 14.98, "volume_Å3_per_atom": 13.42, "magnetic_order": "antiferromagnetic", "kind_of_order_is_decided_in_this_method": true, "net_moment_μB_per_formula_unit": 0.0, "formation_energy_with_spin_orbit_eV_per_atom": -0.085, "band_gap_with_spin_orbit_eV": 0.0, "states_at_fermi_level_with_spin_orbit_per_eV_per_atom": 0.74, "dimensions_of_bonding": 3, "is_polar": false, "nearest_neighbours_Å": {"Fe–Ir": 2.58, "Rh–Ir": 2.66}, "neighbours": {"Fe": "5 Ir at 2.58 to 2.72 Å, 3 Rh (2 at 2.67 and 1 at 2.68 Å) and 4 Fe (2 at 2.68 and 2 at 2.70 Å) [anticuboctahedron]", "Rh": "3 Ir at 2.66 Å and 9 Fe (6 at 2.67 and 3 at 2.68 Å) [anticuboctahedron]", "Ir": "5 Fe at 2.58 to 2.72 Å, 1 Rh at 2.66 Å and 6 Ir (4 at 2.70 and 2 at 2.78 Å) [anticuboctahedron]"}, "lowest_mixture_of_other_formulas": [{"formula": "FeIr", "space_group": "Pm-3m", "share_of_atoms": 0.524, "formation_energy_eV_per_atom": -0.2, "structure_is_by_analogy": true}, {"formula": "FeRh", "space_group": "Pm-3m", "share_of_atoms": 0.286, "formation_energy_eV_per_atom": -0.235, "structure_is_from": "the Materials Project"}, {"formula": "FeIr7", "space_group": "Fm-3m", "share_of_atoms": 0.191, "formation_energy_eV_per_atom": -0.071, "structure_is_from": "Alexandria"}], "energy_above_that_mixture_meV_per_atom": 103}, "structure": {"cell": {"a": 7.076, "c": 4.332}, "sites": [["Fe", "6h", 0.4714, 0.0949, 0.25], ["Rh", "2c", "1/3", "2/3", 0.25], ["Ir", "6h", 0.0386, 0.7952, 0.25]], "relaxed_in": "r²SCAN", "before_relaxation": {"source": "a calculated one from the Alexandria database", "space_group": "P6_3/m", "cell": {"a": 7.082, "c": 4.287}, "sites": [["Fe", "6h", 0.4735, 0.0932, 0.25], ["Rh", "2c", "1/3", "2/3", 0.25], ["Ir", "6h", 0.0415, 0.796, 0.25]]}}, "notes_on_the_results": {"notes": ["In its magnetic order, a distortion shifts atoms by up to 0.02 Å, which is averaged out in the structure that is given."]}, "run_times": {"relaxation_and_ground_state": ["The learned potential PET-OMat, first guess at the structure, which DFT may not use (14 atoms): 12 s on 4 vCPUs (AMD EPYC).", "r²SCAN single point, 5 runs (14 atoms): from 12 s (200 k-points, light settings) to 47 s (200 k-points, spin-polarised, light settings) on 4 vCPUs (Intel Xeon), summing to 2.5 min.", "r²SCAN single point, 16 runs (spin-polarised): from 9 s (28 atoms, 100 k-points, light settings) to 1.9 min (28 atoms, 294 k-points) on 16 vCPUs, summing to 8.9 min.", "r²SCAN relaxation, 6 runs (spin-polarised): from 15 s (14 atoms, 243 k-points, 6 steps) to 3.1 min (28 atoms, 135 k-points, 8 steps) on 16 vCPUs, summing to 9.7 min.", "r²SCAN single point with band energies (28 atoms, 294 k-points, bands at 116 k-points, spin-polarised): 2.2 min on 16 vCPUs (Intel Xeon).", "r²SCAN single point with density of states (28 atoms, 4×4×4 k-mesh, 8×8×8 k-mesh for the density of states, spin-polarised): 46 s on 16 vCPUs (Intel Xeon).", "r²SCAN+SOC single point with density of states (28 atoms, 4×4×4 k-mesh, 8×8×8 k-mesh for the density of states): 3.9 min on 16 vCPUs (Intel Xeon).", "Together these used 7.0 vCPU-hours."]}}